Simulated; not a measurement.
{"formula": "P4O10", "space_group": "R3c", "property": "relaxed structure and formation energy", "method": {"name": "r²SCAN+rVV10", "program": "dft", "known_error": "On crystals of molecules or chains in our tests, it missed measured formation enthalpies by 0.07 eV per atom and volumes by 3% on average. Its competing phases and elements may have used any of our builds. Put on one zero, their energies agreed within 0.13 meV per atom in nine of ten, but about one magnetic run in fifty ended in another state."}, "notes": ["The hull is built from a list of measured and predicted phases of these elements, in the same method. Most of those were relaxed by a learned potential and then loosely by DFT, which in a few left the potential's cell as it was.", "The cohesive energy is relative to free atoms, and not to free molecules.", "A label such as P1 counts that element's sites, in the structure's order.", "The formation energy is relative to black P (measured enthalpies usually start from red P or else from white P, which lies higher) and O₂ molecules.", "A real form can lie above another if it is made at high pressure or temperature. DFT can also misrank two forms, as r²SCAN puts rutile above anatase, and hcp Co above bcc.", "In a crystal of molecules, the gap in r²SCAN+rVV10 was typically 35 to 45% narrower than by G₀W₀ in our tests."], "structure": {"cell": {"a": 9.924, "c": 13.397}, "sites": [["P", "6a", 0, 0, 0], ["P", "18b", 0.0054, 0.1658, 0.1714], ["O", "6a", 0, 0, 0.3927], ["O", "18b", 0.0071, 0.1485, 0.0525], ["O", "18b", 0.0098, 0.3047, 0.2073], ["O", "18b", 0.1475, 0.005, 0.7043]], "relaxed_in": "r²SCAN+rVV10", "before_relaxation": {"source": "a measured one from the Crystallography Open Database", "space_group": "R3c", "cell": {"a": 10.229, "c": 13.526}, "sites": [["P", "6a", 0, 0, 0], ["P", "18b", 0.0152, 0.1641, 0.1688], ["O", "6a", 0, 0, 0.3883], ["O", "18b", 0.0169, 0.1468, 0.0515], ["O", "18b", 0.0275, 0.2974, 0.207], ["O", "18b", 0.1417, 0.0169, 0.7004]]}}, "values": {"formation_energy_eV_per_atom": -2.102, "energy_above_hull_meV_per_atom": 61, "cohesive_energy_eV_per_atom": 5.15, "band_gap_eV": 6.46, "gap_is_direct": false, "least_direct_gap_eV": 6.49, "density_g_per_cm3": 2.48, "volume_Å3_per_atom": 13.6, "magnetic_order": "none", "dimensions_of_bonding": 0, "is_polar": true, "nearest_neighbours_Å": {"P–O": 1.44}, "neighbours": {"P1": "4 O (1 at 1.44 and 3 at 1.60 Å)", "P2": "4 O (1 at 1.44 and 3 at 1.60 Å)", "O1": "1 P at 1.44 Å", "O2": "2 P at 1.60 Å (122° apart)", "O3": "1 P at 1.44 Å", "O4": "2 P at 1.60 Å (123° apart)"}, "lowest_mixture_of_other_formulas": [{"formula": "P4O9", "space_group": "R-3c", "share_of_atoms": 0.929, "formation_energy_eV_per_atom": -2.048, "structure_is_from": "the Materials Project"}, {"formula": "O2", "space_group": "C2/m", "share_of_atoms": 0.071, "formation_energy_eV_per_atom": -0.068, "structure_is_from": "the Materials Project"}], "energy_above_that_mixture_meV_per_atom": -195}, "measured": ["Measured at an unlisted temperature: a = 10.229 Å and c = 13.526 Å (Cruickshank, Acta Crystallographica 17, 677, 1964; COD 2310555). The relaxed volume is 6.8% smaller. In the measured cell, the relaxed fractional coordinates put every atom within 0.23 Å of its measured place.", "The measured enthalpy of formation is −2.229 eV per atom, from a thermodynamic assessment, taken here to be of the form with space group R3c (quoted by Huang et al., Scientific Reports, 2015). Measured enthalpies take phosphorus as white or red, and white lies well above the black form that is calculated.", "A measured enthalpy of formation is usually for about 298 K, and from the elements in their standard states. It includes zero-point motion and the heat that the compound and its elements take up from 0 K, which a calculated formation energy leaves out.", "Measured: cohesive energy 4.9512 eV per atom (hexagonal, 0 K).", "Measured: density 2.3 g/cm³ (H-form).", "Measured: density 2.291 g/cm³ (M (rhombohedral), 300 K, pycnometry).", "Measured: formation enthalpy -2.209 eV/atom (hexagonal (H form), 298 K).", "Measured: formation enthalpy -2984 kJ/mol (hexagonal, 298.15 K, relative to white P).", "Measured: formation enthalpy -2984 kJ/mol, or -2.2091 eV/atom (hexagonal, 298 K).", "Measured on P2O5 (amorphous): optical gap 8.6 eV (UV absorption edge).", "Measured: volume 14.59 Å³/atom (diffraction).", "Measured: volume 14.48 Å³/atom (diffraction)."], "notes_on_the_results": {"notes": ["DFT reaches this structure both by itself and after a learned potential has taken the relaxation's first steps. No distortion of lower symmetry was looked for, except any that an order of spins or orbitals brings, so the crystal may be unstable against one.", "Its volume ends 7% smaller than in the measured structure from which it began. The calculation leaves out thermal and zero-point expansion.", "Through its 4 O, each P shares corners with 3 P (P–O–P 122 to 123°).", "The strongest bonds, judged by their lengths, form separate P₄O₁₀ groups, and the shortest contact between those is O–O at 2.90 Å.", "The crystal lies 61 meV per atom above another structure of this formula, a measured one (COD 2003536) in space group Pnma, whose strongest bonds, judged by their lengths, form layers. That structure has a formation energy of −2.163 eV per atom and 11.3 Å³ per atom, and is listed with 28 atoms in its primitive cell. On its own mesh of k-points, that structure's gap is 6.2 eV in r²SCAN+rVV10.", "No moments survive from a start with parallel spins.", "The band gap is indirect, from a point near k = (0.33, 0.33, 0) to Γ. The least direct gap lies at Γ. Here k is in the reciprocal axes of the conventional cell."]}, "run_times": {"relaxation_and_ground_state": ["r²SCAN+rVV10 single point (28 atoms, 3×3×3 k-mesh, spin-polarised): 7 s on 16 vCPUs (AMD EPYC).", "r²SCAN+rVV10 single point (28 atoms, 3×3×3 k-mesh, spin-polarised): 23 s on 4 vCPUs (Intel Xeon).", "r²SCAN+rVV10 relaxation, 3 runs (28 atoms): from 8 s (3×3×3 k-mesh, 8 steps) to 11 s (108 k-points, 2 steps) on 16 vCPUs (AMD EPYC), summing to 29 s.", "r²SCAN+rVV10 single point with band energies, 2 runs (28 atoms, 32 k-points): 7 s (bands at 18 k-points) and 11 s (bands at 43 k-points) on 16 vCPUs (AMD EPYC).", "Together these used 16 vCPU-minutes."]}}